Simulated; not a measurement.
{"formula": "Ba3Sb2P", "space_group": "P-62m", "property": "band gap under pressure", "method": {"name": "r²SCAN+rVV10, from cells of slightly less and more volume with the shape and atoms relaxed, at 0 K", "program": "dft", "known_error": "In our tests of r²SCAN on nine mostly stiff crystals without moments, the gap's dE/d ln V was on average 1.0 eV from the measured one and its dE/dP 7 meV per GPa, though a soft crystal's error per GPa can be many times that."}, "notes": ["The slopes leave out spin–orbit coupling, which can change them.", "The remaining notes are on the crystal's structure and ground state.", "Without spin–orbit coupling, a narrow gap in r²SCAN+rVV10 of a compound of Sb, Te, Hg or Tl can be too wide as well as too narrow.", "With spin–orbit coupling a gap in r²SCAN+rVV10 is usually too narrow, so it needn't be nearer the real one than the gap without."], "caution": "Some of these results are doubtful; see the notes after them.", "values": {"gap_slope_with_pressure_meV_per_GPa": -0.2, "gap_slope_with_log_volume_eV": 0.01, "least_direct_gap_slope_with_log_volume_eV": 0.43, "hydrostatic_bulk_modulus_GPa": 34.2}, "structure": {"cell": {"a": 8.974, "c": 6.753}, "sites": [["Ba", "3f", 0.2897, 0, 0], ["Ba", "3g", 0.6623, 0, 0.5], ["Sb", "4h", "1/3", "2/3", 0.2134], ["P", "2e", 0, 0, 0.3303]], "relaxed_in": "r²SCAN+rVV10", "starting_structure": "a calculated one from the Open Quantum Materials Database"}, "ground_state": {"method": "r²SCAN+rVV10", "program": "dft", "energy_above_hull_meV_per_atom": 28, "band_gap_eV": 0.51, "band_gap_with_spin_orbit_eV": 0.37, "magnetic_order": "none"}, "notes_on_the_results": {"notes": ["With 2% less and more volume (steps of 0.02 in ln V), and the shape and atoms relaxed, the pressure changes by +0.71 and −0.65 GPa, which is a bulk modulus of 34.2 GPa. Each 1% of volume changes a by 0.33% and c by 0.35%.", "The r²SCAN+rVV10 gap changes by −1 meV when squeezed and by −1 meV when stretched, so dE/d ln V is 0.01 eV and dE/dP is −0.2 meV per GPa. The two sides differ, so that slope is rough.", "The least direct gap changes by −10 meV when squeezed and by +7 meV when stretched, so its dE/d ln V is 0.43 eV and its dE/dP is −12.7 meV per GPa.", "A slope of under 1 eV in the volume is within the method's error, so even its sign is unsure."]}, "run_times": {"this_property": ["r²SCAN+rVV10 relaxation in a fixed cell, 5 runs (12 atoms, 150 k-points): from 12 s (1 step) to 31 s (4 steps) on 16 vCPUs (AMD EPYC), summing to 98 s.", "r²SCAN+rVV10 single point with band energies, 3 runs (12 atoms, 80 k-points, bands at 28 k-points): 9 to 13 s each on 16 vCPUs (AMD EPYC), summing to 35 s.", "Together these used 35 vCPU-minutes."]}}